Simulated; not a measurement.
{"formula": "Ba2BiCuO6", "space_group": "I4/mmm", "property": "orbital make-up of the electronic states", "method": {"name": "r²SCAN, with Löwdin's projections of the states", "program": "our DFT code", "known_error": "In our tests on 61 crystals, our DFT code and VASP agreed within 0.05 eV on a centre and 1 point on a share nine times in ten, but another choice of orbitals often changes a share by 10 to 60% of itself, and typically moves a centre by 0.1 eV, or by 0.3 for an early metal's d and 0.7 for a metal's p."}, "notes": ["Our DFT code projects the states on free atoms' orbitals, made orthogonal by Löwdin's method, and our own script averages over energy, so counts and shares are approximate.", "A shell's centre is the mean energy of the middle 80% of its filled states, over all its element's atoms, and its marks are the means around their 10% and 90% points. Its count includes its share of the bonds, so a formally empty shell has one too.", "What a shell has below the lowest energy that is counted, as in the 2s bands of N, O and F, is left out, so its count can be short.", "Energies are from the Fermi level, and states are counted down to −12 eV, or −17 for Ba 5p and Bi 6s. A shell may have gaps between its marks, so its centre is a mean and needn't be a level. Weight in a distant band can pull a mark far out, and the centre too.", "Densities of states are of both spins, and are converged to about 5%, except beside narrow peaks and in dips. Those at the Fermi level are averaged over about 0.1 eV, so beside a steep edge they take in its tail.", "The rest of the states lies in shells that aren't named, such as most elements' outer s, or in no orbital, as between the atoms. Most metals' empty p shells aren't projected on, so their neighbours' counts and shares take in part of that weight.", "The empty d shell of Ba is projected on for the shares, and not for the counts.", "The d shell of Ba is wide enough to take in part of the neighbours' states, so its weight at the Fermi level can be too high.", "These states are calculated without spin–orbit coupling, which would split Ba 5p and Bi 6p."], "caution": "The crystal's structure or ground state is in some doubt; see the notes after the results.", "structure": {"cell": {"a": 5.698, "c": 8.749}, "sites": [["Ba", "4d", 0, 0.5, 0.25], ["Bi", "2a", 0, 0, 0], ["Cu", "2b", 0, 0, 0.5], ["O", "4e", 0, 0, 0.2316], ["O", "8h", 0.2666, 0.2666, 0]], "relaxed_in": "r²SCAN", "starting_structure": "a calculated one from the Alexandria database"}, "values": {"filled_shells": {"Ba 5p": {"electrons_per_atom": 5.9, "centre_eV": -10.62, "lower_mark_eV": -10.9, "upper_mark_eV": -9.7}, "Bi 6s": {"electrons_per_atom": 1.0, "centre_eV": -9.23, "lower_mark_eV": -9.6, "upper_mark_eV": -5.6}, "Bi 6p": {"electrons_per_atom": 1.1, "centre_eV": -4.47, "lower_mark_eV": -6.3, "upper_mark_eV": -1.6}, "Cu 3d": {"electrons_per_atom": 9.0, "centre_eV": -2.87, "lower_mark_eV": -4.7, "upper_mark_eV": -0.8}, "O 2p": {"electrons_per_atom": 5.1, "centre_eV": -2.1, "lower_mark_eV": -5.3, "upper_mark_eV": -0.6}}, "states_at_the_fermi_level_per_eV_per_atom": 0.056, "mean_states_per_eV_per_atom_in_ranges_from_the_fermi_level": {"−1.5 to 0 eV": 0.97, "−0.3 to 0 eV": 0.16, "0 to 0.3 eV": 0.064, "0 to 1.5 eV": 0.13}, "shares_at_the_fermi_level_percent": {"O 2p": 88, "Cu 3d": 7, "Bi 6s": 1, "Ba 5d": 1, "the rest": 2}, "states_at_the_fermi_level_per_eV_per_atom_of_its_element": {"Ba 5d": 0.002, "Bi 6s": 0.008, "Bi 6p": 0.001, "Cu 3d": 0.039, "O 2p": 0.082}}, "ground_state": {"method": "r²SCAN", "program": "our DFT code", "energy_above_hull_meV_per_atom": 44, "magnetic_order": "none"}, "notes_on_the_results": {"notes": ["Within 1.5 eV of the Fermi level the density of states, per eV and atom and averaged over about 0.1 eV, is highest (1.66) at −0.75 eV. It stays above half of that from −2.12 to −0.43 eV, which reaches beyond those 1.5 eV. Within 1.5 eV of the Fermi level it is lowest (0.046) at +0.05 eV.", "The remaining notes are on the crystal's structure and ground state.", "The crystal's relaxation began in space group C2/m with 10 atoms in the primitive cell, and ended within 0.03 Å of the higher symmetry of space group I4/mmm.", "The ground state's bands, in r²SCAN, touch or overlap only slightly, and that functional can close a real gap."]}, "run_times": {"this_property": ["Our DFT code, r²SCAN single point with density of states, 2 runs (10 atoms, 8×8×8 k-mesh, 3,150-point k-mesh for the density of states): 46 to 47 s each on 16 vCPUs (AMD EPYC).", "Of these, the runs added for the analysis of the shells (methods run: r²SCAN) used 13 vCPU-minutes.", "Of these, the runs added for the analysis of the Fermi level (methods run: r²SCAN) used 12 vCPU-minutes.", "A calculation may also rest on runs that weren't added for it."]}}